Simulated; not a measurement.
{"formula": "MgNiW2O8", "space_group": "P1", "property": "electric field gradients and quadrupole couplings", "method": {"name": "r²SCAN+U (U = 2.4 eV on Ni and 3 eV on W)", "program": "our DFT code", "known_error": "In our tests on 74 crystals, none a known magnet or with a U, 83 quadrupole couplings lay typically 10% from the measured ones, but small ones can be far off, and in four salts with nearly degenerate d orbitals Fe's Mössbauer splittings were mostly 1.6 to 3 times too large."}, "notes": ["The gradients are for atoms at rest. Vzz is the tensor's principal value of largest size. A coupling is the size of eQVzz/h, for the isotope's tabulated quadrupole moment Q (Stone, IAEA, INDC(NDS)-0833, 2021). A site's number counts its element's sites in the structure's order.", "Spin–orbit coupling is left out, which can move the gradients at and beside W. In our tests it moved some heavy elements' by next to nothing, and Bi's in Bi₂Se₃ by over half.", "The gradient at Ni is less sure than the known error says. In our repeats of gradients over 0.3 × 10²¹ V/m² that passed our other checks, our DFT code's and VASP's sizes differed by over a quarter at 17 of 48 sites of Ni and 12 of 44 of Ir, against 4% of all others.", "We haven't compared a gradient at W1 and W2 with measurement, so the known error doesn't cover it.", "The gradients are those of the magnetic state, whose order, uneven filling of the orbitals or slight distortion can give a site a gradient or an asymmetry that the structure's symmetry forbids. Where it makes a site's atoms differ, the largest is given. An NQR line leaves out the hyperfine field of that order, which would split it.", "The remaining notes are on the crystal's structure and ground state.", "In our tests on oxides of divalent Mn or Ni, the gap in r²SCAN with a U was mostly too narrow, by up to 1.8 eV.", "r²SCAN+U can choose the wrong magnetic order, or give one to a crystal that really has none."], "caution": "Some of these results are doubtful; see the notes after them.", "values": {"sites": {"Mg": {"Vzz_1e21_V_per_m2": -0.59, "asymmetry": 0.67, "Vzz_axis": "towards a neighbouring O", "isotope": "25Mg", "quadrupole_coupling_size_MHz": 2.82, "highest_NQR_line_MHz": 0.789}, "Ni": {"Vzz_1e21_V_per_m2": -2.32, "asymmetry": 0.93, "isotope": "61Ni", "quadrupole_coupling_size_MHz": 9.09, "highest_NQR_line_MHz": 5.16}, "W1": {"Vzz_1e21_V_per_m2": -23.8, "asymmetry": 0.88}, "W2": {"Vzz_1e21_V_per_m2": 23.1, "asymmetry": 0.55}, "O1": {"Vzz_1e21_V_per_m2": -5.42, "asymmetry": 0.09, "isotope": "17O", "quadrupole_coupling_size_MHz": 3.35, "highest_NQR_line_MHz": 1.0}, "O2": {"Vzz_1e21_V_per_m2": -2.93, "asymmetry": 0.92, "isotope": "17O", "quadrupole_coupling_size_MHz": 1.81, "highest_NQR_line_MHz": 0.485}, "O3": {"Vzz_1e21_V_per_m2": 3.58, "asymmetry": 0.32, "isotope": "17O", "quadrupole_coupling_size_MHz": 2.22, "highest_NQR_line_MHz": 0.652}, "O4": {"Vzz_1e21_V_per_m2": -2.76, "asymmetry": 0.99, "isotope": "17O", "quadrupole_coupling_size_MHz": 1.71, "highest_NQR_line_MHz": 0.452}, "O5": {"Vzz_1e21_V_per_m2": -2.7, "asymmetry": 0.62, "isotope": "17O", "quadrupole_coupling_size_MHz": 1.67, "highest_NQR_line_MHz": 0.471}, "O6": {"Vzz_1e21_V_per_m2": 3.12, "asymmetry": 0.75, "isotope": "17O", "quadrupole_coupling_size_MHz": 1.93, "highest_NQR_line_MHz": 0.533}, "O7": {"Vzz_1e21_V_per_m2": 2.4, "asymmetry": 0.27, "isotope": "17O", "quadrupole_coupling_size_MHz": 1.49, "highest_NQR_line_MHz": 0.44}, "O8": {"Vzz_1e21_V_per_m2": -3.57, "asymmetry": 0.59, "isotope": "17O", "quadrupole_coupling_size_MHz": 2.21, "highest_NQR_line_MHz": 0.627}}}, "structure": {"cell": {"a": 4.919, "b": 5.709, "c": 5.769, "alpha": 69.64, "beta": 88.72, "gamma": 64.58}, "sites": [["Mg", "1a", 0, 0, 0], ["Ni", "1a", 0.5245, 0.9607, 0.6961], ["W", "1a", 0.2961, 0.426, 0.0394], ["W", "1a", 0.7614, 0.482, 0.3871], ["O", "1a", 0.1976, 0.2509, 0.3762], ["O", "1a", 0.2597, 0.2039, 0.8978], ["O", "1a", 0.2964, 0.7228, 0.7941], ["O", "1a", 0.3588, 0.6677, 0.2501], ["O", "1a", 0.7044, 0.2381, 0.1619], ["O", "1a", 0.7483, 0.2008, 0.653], ["O", "1a", 0.7751, 0.7057, 0.5234], ["O", "1a", 0.8587, 0.6876, 0.0411]], "relaxed_in": "r²SCAN+U (U = 2.4 eV on Ni and 3 eV on W)", "starting_structure": "a calculated one from the Materials Project"}, "ground_state": {"method": "r²SCAN+U", "program": "our DFT code", "energy_above_hull_meV_per_atom": 52, "magnetic_order": "antiferromagnetic"}, "notes_on_the_results": {"notes": ["Where the asymmetry is near 1, Vzz's sign and axis say little.", "The remaining notes are on the crystal's structure and ground state.", "Learned potentials relaxed some other structures of this formula and put them higher, and DFT didn't calculate them, so one may still be lower."]}, "run_times": {"this_property": ["Our DFT code, r²SCAN+U single point with electric field gradients (24 atoms, 168 k-points, spin-polarised): 2.3 min on 16 vCPUs (AMD EPYC)."]}}